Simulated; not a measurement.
{"fragment": "SiHOCH(CH3)2", "formula": "SiC3H8O", "face": "Ti₅Si₃(0001)", "about": "Part of a network of reactions for the thermal atomic layer deposition of Ti5Si3 on itself. The slab was cut from the crystal at rev-vdW-DF2's lattice (a = 7.444, c = 5.105 Å), and is 7.7 Å thick, with its lowest 53% of atoms held and Si and Ti outermost. In rev-vdW-DF2 it had the lowest surface energy of 13 endings of 3 low-index faces that aren't polar, each in its smallest cell, at chemical potentials midway between those of the film's equilibria with its two neighbouring solids. It's a magnet in rev-vdW-DF2, with up to 0.3 μB on an atom, and the learned potentials that proposed its structures take no spin. In rev-vdW-DF2's tests of this slab with Cl, CO and an adatom, a finer k-mesh than the energies' moved an energy of adsorption by up to 0.005 eV (0.2%), and more held layers by 0.08 eV (3.8%), where the percentages are of those energies' mean size. The moments lie in the slab's held underside, and the calculated crystal has none. They vary by a few μB a cell with the method and the k-mesh, at little cost in energy. r²SCAN+rVV10 would make the clean slab a stronger magnet, and 10 meV an atom lower than without spin, but that state isn't used.", "method": "Plane-wave PAW DFT. rev-vdW-DF2 made the structures and vibrations, from starts that learned potentials proposed, and r²SCAN+rVV10, optB88-vdW and RPBE are single points on those structures. optB88-vdW is close kin to rev-vdW-DF2, so their agreement shows little, and RPBE has no dispersion, so it binds large fragments too weakly. A star marks what is adsorbed. Each fragment is alone in its cell on a clean face, where a film that grows is crowded and rough. Energies are electronic, with no zero-point energy unless they say so. The slab is Ti54Si36, with its lowest 48 atoms held, in a cell of 1.44 nm² by 25 Å, with a dipole correction. Its k-mesh is 2×2 shifted for structures and 3×3 shifted for energies, which are extrapolated from a Gaussian smearing of 0.2 eV. Each energy had a search for lower electronic states. rev-vdW-DF2's also tested for a magnet, and the other methods have spin only where it found one. Free molecules and solids were relaxed in rev-vdW-DF2 too, in cells and meshes of their own, and each method has one cutoff for them and the slab. Atoms count as bonded within 1.22 times the sum of their covalent radii plus 0.1 Å, and hollows of different stacking aren't told apart. Wavenumbers are with the slab held still, so by the reduced mass the stretch of a bond to one of its atoms is too low, by up to about half where that atom is much the lighter.", "search": "The learned potential PET-MAD relaxed 112 starts, which were made by docking it at random sites. It then tried 96 changes to the lowest. Another learned potential relaxed 144 more starts. DFT relaxed 5 of the proposed structures.", "known_errors": ["Against 9 binding energies of H, O and small molecules on Ru, Rh and Ir, derived from measurements, the mean absolute error was 0.33 eV (29% of the mean size) in rev-vdW-DF2, 0.49 (43%) in r²SCAN+rVV10, 0.33 (29%) in optB88-vdW and 0.29 (25%) in RPBE. In rev-vdW-DF2, all of them were too strong. RPBE's error is mostly that of NH₃ and two alkanes, which it binds too weakly or not at all. In rev-vdW-DF2, 7 differences between them of over 0.2 eV (0.61 on average) were 25% off, and 100% had the right sign. So rev-vdW-DF2 missed our pass mark (0.2 eV and 25%, with differences under 50% off and 85% right in sign). Trends between faces are barely tested. No measured case had a halogen, a precursor or a large ligand, or was on Mo or a compound.", "A random 75 early fragments were searched again, about three times as hard and from another seed. In rev-vdW-DF2 that found a state over 0.1 eV lower (3% of a mean formation energy) in 6 of them, by at most 0.8 eV. The larger ones among them had had about 50 to 65 starts on PET-MAD, where later ones have 112."], "first_starts_that_became_something_else_on_PET-MAD": {"SiOCH(CH3)2* + H*": 7, "CH3CH(CH3)O* + SiH*": 3}, "formation_energy_eV": {"reaction": "3 CH4(g) + H2O(g) + SiH4(g) → SiHOCH(CH3)2* + 5 H2(g)", "rev-vdW-DF2": -0.63, "r²SCAN+rVV10": -0.41, "optB88-vdW": -0.64, "RPBE": 1.1, "range": "1.74 eV, 250% of their mean size (0.23 eV without RPBE)", "signs": "differ, but only by RPBE's"}, "in_rev-vdW-DF2": {"bonded": "O to 1 Ti; Si to 3 Ti; H to 1 Ti", "bonds_to_the_slab_Å": {"O11–Ti(s)": [2.03], "Si12–Ti(s)": [2.46, 2.63, 2.67], "H13–Ti(s)": [2.0]}, "own_bonds_Å": {"C1–C5": 1.52, "C5–C7": 1.52, "C5–O11": 1.46, "O11–Si12": 1.78, "Si12–H13": 1.6}, "bader_charge_e": -0.87, "bader_charges_e": {"C1": 0.03, "C5": 0.45, "C7": 0.02, "O11": -1.33, "Si12": 0.57}, "work_function_eV": {"clean": 4.54, "with_it": 4.19}, "d_band_centre_of_the_bonded_atoms_when_clean_eV": 0.95, "moment_of_the_cell_μB": {"clean": 2.07, "with_it": 0.39}, "largest_move_of_a_slab_atom_Å": 0.18, "wavenumbers_cm-1": "45 55 68 136 180 201 230 245 257 274 375 408 494 530 645 817 898 906 916 940 1083 1125 1156 1316 1318 1351 1366 1426 1428 1439 1451 1607 2927 2937 2942 3006 3010 3014 3024", "poses_and_their_eV_above_it_on_the_structures_mesh": [["O to 1 Ti; Si to 3 Ti; H to 1 Ti", 0.0], ["O to 1 Ti; Si to 3 Ti; H to 1 Ti", 0.02]], "structure_Å": "C1 0.00 0.00 4.25; H2 0.55 0.88 3.89; H3 0.73 -0.77 4.56; H4 -0.58 0.29 5.14; C5 -0.92 -0.54 3.17; H6 -1.63 0.25 2.86; C7 -1.68 -1.79 3.57; H8 -2.33 -2.13 2.75; H9 -2.31 -1.58 4.44; H10 -0.98 -2.60 3.83; O11 -0.13 -0.79 1.97; Si12 1.25 -1.89 1.69; H13 2.41 -0.80 1.82; Ti(s) -0.41 -0.71 -0.04; Ti(s) 1.18 -3.53 -0.15; Ti(s) 2.74 -0.73 -0.15"}, "doubts": ["Some of these results are doubtful; see the notes after them."], "notes_on_the_results": {"doubts": ["It has no spin in r²SCAN+rVV10, which would make the slab a stronger magnet. Its energy includes rev-vdW-DF2's change with spin less the clean slab's, of -0.01 eV.", "It had the program's warning on its electronic state: unconfirmed state."]}, "run_times": ["a search for a fragment's poses with the learned potential PET-MAD (103 atoms): 740 s on 16 vCPUs (Intel Xeon).", "relaxations with a learned potential, and not DFT (103 atoms): 33 s on one shared H100.", "rev-vdW-DF2 relaxation of a slab, 6 runs (90 to 103 atoms): 360 to 1,392 s each on 16 vCPUs (AMD EPYC, Intel Xeon).", "rev-vdW-DF2 single point on a slab, with a search for lower electronic states, 4 runs (90 to 103 atoms): 38 to 9,352 s each on 16 vCPUs (AMD EPYC, Intel Xeon).", "r²SCAN+rVV10 single point on a slab, with a search for lower electronic states, 2 runs (90 to 103 atoms): 334 to 384 s each on 16 vCPUs (Intel Xeon).", "optB88-vdW single point on a slab, with a search for lower electronic states (90 atoms): 889 s on 16 vCPUs (AMD EPYC).", "RPBE single point on a slab, with a search for lower electronic states (90 atoms): 1,175 s on 16 vCPUs (AMD EPYC).", "rev-vdW-DF2 single point on a slab, with a search for lower electronic states (103 atoms): 1,884 s on 32 vCPUs (AMD EPYC).", "rev-vdW-DF2 force constants of an adsorbate by finite differences in the DFT code, 3 runs (103 atoms): 1,025 to 3,586 s each on 16 vCPUs (AMD EPYC, Intel Xeon).", "optB88-vdW single point on a slab, with a search for lower electronic states (103 atoms): 2,088 s on 32 vCPUs (Intel Xeon).", "RPBE single point on a slab, with a search for lower electronic states (103 atoms): 872 s on 32 vCPUs (Intel Xeon)."]}